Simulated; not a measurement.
{"formula": "CuTiPSe5", "space_group": "P-1", "property": "point defect", "of": {"defect": "Al on Ti's site", "site": ["Ti", "2i", 0.2256, 0.4997, 0.4998]}, "method": {"name": "HSE06 supercell at one k-point, with the atoms held where r²SCAN+rVV10 left them after a search in PBEsol, and corrected for its size", "program": "VASP 6.6.1, with our DFT code for the band gap and the permittivities, and pydefect 0.10.1 for the correction", "known_error": "Only two deep acceptors' levels were checked, which were 0.06 and 0.13 eV deeper than measured; it binds localised holes less deeply than our study in r²SCAN, by up to 2 eV in the widest gaps."}, "notes": ["Only the nearest neighbours are listed, so longer bonds may be left out.", "The remaining notes are on the crystal's structure and ground state.", "r²SCAN+rVV10 puts Cu's and Ag's filled d levels too high, so such a compound's gap is typically 0.6 to 1.1 eV too narrow, and can close."], "caution": "Some of these results are doubtful; see the notes after them.", "values": {"host_band_gap_eV": 0.93, "stable_charges": [0, -1], "further_charges_may_be_stable": true, "transition_levels": [{"charges": "0/-1", "above_valence_band_eV": null, "below_conduction_band_eV": null}]}, "structure": {"cell": {"a": 7.29, "b": 7.202, "c": 15.276, "alpha": 78.32, "beta": 89.96, "gamma": 76.75}, "sites": [["Cu", "2i", 0.0355, 0.3471, 0.3714], ["Cu", "2i", 0.447, 0.732, 0.8628], ["Ti", "2i", 0.2256, 0.4997, 0.4998], ["Ti", "2i", 0.2727, 0.5028, 0.9999], ["P", "2i", 0.0649, 0.2148, 0.1554], ["P", "2i", 0.4636, 0.6578, 0.6478], ["Se", "2i", 0.0088, 0.4596, 0.8848], ["Se", "2i", 0.0616, 0.2289, 0.529], ["Se", "2i", 0.0925, 0.0806, 0.2943], ["Se", "2i", 0.1534, 0.8667, 0.9257], ["Se", "2i", 0.2516, 0.5549, 0.3283], ["Se", "2i", 0.275, 0.4438, 0.6717], ["Se", "2i", 0.3191, 0.1395, 0.0716], ["Se", "2i", 0.4122, 0.8996, 0.7113], ["Se", "2i", 0.4393, 0.7597, 0.4997], ["Se", "2i", 0.4754, 0.612, 0.1003]], "relaxed_in": "r²SCAN+rVV10", "starting_structure": "a guess, made by putting other elements into another crystal's structure, and relaxing or resizing it with learned potentials"}, "ground_state": {"method": "r²SCAN+rVV10", "program": "our DFT code", "energy_above_hull_meV_per_atom": 0, "magnetic_order": "none"}, "notes_on_the_results": {"notes": ["Charges from +1 to −1 were calculated, in a supercell of 96 atoms whose images lie 11.4 Å apart. There, at one mean-value k-point, away from Γ, VASP relaxed nine defect structures with PBEsol, and then, with r²SCAN+rVV10, the best at each charge that the defect held. A relaxation stops, often at its first step in the second functional, once it is predicted to gain under 4 meV more in the first or 8 meV in the second, and that gain is counted. One that runs out of steps may have up to 50 meV left. The size correction (after Kumagai and Oba) uses a static permittivity of 6.7 to 19.0 by axis, from our DFT code's perturbation theory with r²SCAN. That functional gives this crystal a direct gap of only 0.40 eV, so the permittivity is a rough one, from a coarse k-mesh that avoids the points of high symmetry. Of two sites it is on the one that is lowest at a charge of −1, by 0.07 eV in PBEsol. Its other charges were started only there, and on another site its levels may differ.", "VASP then ran HSE06 on two of the defect's structures and on the perfect cell, with the atoms held. Those are the states that were stable in r²SCAN or might become so, and the hybrid hasn't tested any other charge. The valence-band top is the perfect cell's highest level, moved by r²SCAN's step from its k-point to the true top, and the gap of 0.9 eV is HSE06's by our DFT code.", "A carrier is widely spread in the hybrid. In so small a cell its exchange with itself and the size correction then make its level too deep, so that isn't settled. In our tests such acceptors came out 0.15 to 0.35 eV deeper than measured.", "As the Fermi level rises through the gap, the defect's charge goes from 0 to −1. (0/−1) isn't settled, and came out 0.15 eV above the valence-band top and 0.78 eV below the conduction-band bottom. No positive state was found to be stable in the gap (but no starting structure put a second hole into the first one's distortion).", "Counting from the valence-band top, the study from r²SCAN+rVV10's energies, in the same gap, has (0/−1) at 0.26 eV. That study's energy at a charge of 0 isn't plain r²SCAN's, whose self-interaction tends to spread a carrier. The trapped hole's energy is taken from its orbital, as calculated in the same structure without that carrier.", "At a charge of −1, it has 6 Se at 2.51 to 2.67 Å, where Ti had 6 Se at 2.48 to 2.71 Å and 2 Cu at 2.93 Å (of which 2 Cu are now 3.19 Å away). At a charge of 0, with one unpaired electron and 50% of the atoms' spin on two Se, it has 6 Se at 2.51 to 2.69 Å, where Ti had 6 Se at 2.48 to 2.71 Å and 2 Cu at 2.93 Å (of which 2 Cu are now 3.18 Å away).", "At a charge of 0 a carrier has a wide orbital, which in so small a cell gains up to 0.06 eV too much by exchange with itself, so it may be bound that much less."]}, "run_times": {"this_property": ["Our DFT code, r²SCAN single point, 2 runs (32 atoms): 12 s (16 k-points) and 31 s (60 k-points) on 16 vCPUs (AMD EPYC).", "Our DFT code, r²SCAN single point with band energies, 3 runs (32 atoms): from 21 s (24 k-points, bands at 4 k-points) to 87 s (36 k-points, bands at 134 k-points) on 16 vCPUs, summing to 2.4 min.", "Our DFT code, HSE06 single point with band energies (32 atoms, 12 k-points, bands at 2 k-points): 5.8 min on 32 vCPUs (Intel Xeon).", "Our DFT code, HSE06 single point (32 atoms, 12 k-points): 4.2 min on 32 vCPUs (Intel Xeon).", "Our DFT code, r²SCAN DFPT permittivity and Born charges with their ground state (32 atoms, 12 k-points): 32 min on 16 vCPUs (AMD EPYC).", "Our DFT code, r²SCAN DFPT Γ-point phonons with their ground state (32 atoms, 12 k-points): 2.6 min on 16 vCPUs (AMD EPYC).", "pydefect, finite-size charge corrections, 16 runs: 2 to 4 s each on 4 vCPUs, summing to 37 s.", "Its runs, timed or not, include those on the perfect crystal, and the semilocal search for the defect's structures."]}}